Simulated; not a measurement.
{"formula": "HfTiC", "space_group": "C2/m", "property": "Bader charges", "method": {"name": "r²SCAN, with Bader's analysis of the density", "program": "our DFT code", "known_error": "In our tests on over 100 crystals, our DFT code's and VASP's mean charges of an element differed by 0.01 e in the median, and by about 0.3 e at most, in perchlorates, where our DFT code's match a calculation with all the electrons."}, "notes": ["A Bader charge is not an oxidation state: in a salt it's usually smaller, and in an alloy it also counts how the atoms share the space.", "Our own script averages the atoms' charges, and gives any maximum of the density on a bond between two like atoms of a non-metal or metalloid to those atoms.", "Electrons between the atoms, as in an electride, count as an atom's unless the density has a maximum there.", "The values leave out spin–orbit coupling."], "values": {"mean_charges_e": {"Hf": 1.04, "Ti": 1.25, "C": -2.29}, "mean_basin_volumes_Å3": {"Hf": 18.1, "Ti": 12.5, "C": 14.3}}, "structure": {"cell": {"a": 10.294, "b": 3.173, "c": 5.544, "beta": 97.59}, "sites": [["Hf", "4i", 0.1225, 0, 0.3622], ["Ti", "4i", 0.3903, 0, 0.1382], ["C", "2a", 0, 0, 0], ["C", "2d", 0, 0.5, 0.5]], "relaxed_in": "r²SCAN", "starting_structure": "a calculated one from the Alexandria database"}, "ground_state": {"method": "r²SCAN", "program": "our DFT code", "energy_above_hull_meV_per_atom": 72, "magnetic_order": "none"}, "run_times": {"this_property": ["Our DFT code, r²SCAN single point with Bader charges (6 atoms, 1,024 k-points): 39 s on 4 vCPUs (AMD EPYC)."]}}